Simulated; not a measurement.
{"formula": "CdGa4P4S", "space_group": "R3m", "property": "point defect", "of": {"defect": "N on S's site"}, "method": {"name": "HSE06 supercell at one k-point, with the atoms held where r²SCAN left them after a search in PBEsol, and corrected for its size", "program": "VASP 6.6.1, with our DFT code for the band gap and the permittivities, and pydefect 0.10.1 for the correction", "known_error": "Only two deep acceptors' levels were checked, which were 0.06 and 0.13 eV deeper than measured."}, "notes": ["Charges from +1 to −1 were calculated, in a supercell of 70 atoms whose images lie 10.3 Å apart. There, at one mean-value k-point, away from Γ, VASP relaxed ten defect structures with PBEsol, and then, with r²SCAN, the best at each charge that the defect held. A relaxation stops, often at its first step in the second functional, once it is predicted to gain under 4 meV more in the first or 8 meV in the second, and that gain is counted. One that runs out of steps may have up to 50 meV left. The size correction (after Kumagai and Oba) uses a static permittivity of 11.1 to 11.2 by axis.", "Only the nearest neighbours are listed, so longer bonds may be left out.", "A shallow level's depth isn't the hybrid's own, since the model takes its mass and permittivity from the study in r²SCAN.", "The remaining notes are on the crystal's structure and ground state.", "The gap in r²SCAN is typically 20 to 30% too narrow, by our tests."], "caution": "Some of these results are doubtful; see the notes after them.", "values": {"host_band_gap_eV": 2.36, "stable_charges": [0, -1], "transition_levels": [{"charges": "0/-1", "above_valence_band_eV": 0.06, "below_conduction_band_eV": 2.3, "kind": "shallow acceptor"}]}, "structure": {"cell": {"a": 3.885, "c": 48.454}, "sites": [["Cd", "3a", 0, 0, 0], ["Ga", "3a", 0, 0, 0.1969], ["Ga", "3a", 0, 0, 0.4007], ["Ga", "3a", 0, 0, 0.5947], ["Ga", "3a", 0, 0, 0.7988], ["P", "3a", 0, 0, 0.0516], ["P", "3a", 0, 0, 0.2459], ["P", "3a", 0, 0, 0.4497], ["P", "3a", 0, 0, 0.8478], ["S", "3a", 0, 0, 0.6421]], "relaxed_in": "r²SCAN", "starting_structure": "a calculated one, made by putting other elements into a structure from the Materials Project or the Crystallography Open Database and relaxing it with the learned potential PET-OMat"}, "ground_state": {"method": "r²SCAN", "program": "our DFT code", "energy_above_hull_meV_per_atom": 21, "magnetic_order": "none"}, "notes_on_the_results": {"notes": ["VASP then ran HSE06 on two of the defect's structures and on the perfect cell, with the atoms held. Those are the states that were stable in r²SCAN or might become so, and the hybrid hasn't tested any other charge. The valence-band top is the perfect cell's highest level, moved by r²SCAN's step from its k-point to the true top, and the gap of 2.4 eV is HSE06's by our DFT code.", "As the Fermi level rises through the gap, the defect's charge goes from 0 to −1. (0/−1) is shallow: no deeper state of its hole was found, and a hydrogen-like model with a calculated band mass of 0.54 free-electron masses binds it by roughly 0.059 eV. No positive state was found to be stable in the gap.", "Counting from the valence-band top, the study from r²SCAN's energies, in the same gap, has (0/−1) shallow, about 0.059 eV from the valence-band top by a hydrogen-like model.", "At a charge of −1, it has 1 Ga at 1.89 Å and 3 Cd at 2.20 Å, where S had 1 Ga at 2.30 Å and 3 Cd at 2.54 Å.", "In HSE06 some of the charge is in a band at a charge of 0, so that state is left out.", "These further numbers aren't settled. A state at a charge of 0 isn't counted, since some of the charge is in a band. If it is counted, then by HSE06's own states, at 0 and −1, (0/−1) lies 0.07 eV above the valence-band top. The energy of so spread a hole depends on the cell. At its one k-point, the perfect crystal's highest filled level lies 0.19 eV below the valence-band top, and the hole gains up to 0.09 eV by exchange with itself."]}, "run_times": {"this_property": ["Our DFT code, r²SCAN single point (10 atoms, 49 k-points): 6 s on 4 vCPUs (Intel Xeon Platinum 8375C).", "Our DFT code, HSE06 single point with band energies (10 atoms, 49 k-points, bands at 1 k-point): 39 s on 16 vCPUs (AMD EPYC).", "Our DFT code, r²SCAN single point with band energies (10 atoms, 121 k-points, bands at 4 k-points): 23 s on 4 vCPUs (Intel Xeon Platinum 8259CL).", "Our DFT code, r²SCAN DFPT Γ-point phonons, permittivity and Born charges with their ground state (10 atoms, 100 k-points, 675-point k-mesh for the density and further k-points of its own for the field's response): 76 s on 16 vCPUs (Intel Xeon).", "pydefect, finite-size charge corrections, 10 runs: 2 to 3 s each on 4 vCPUs (AMD EPYC), summing to 26 s.", "Its runs, timed or not, include those on the perfect crystal, and the semilocal search for the defect's structures."]}}